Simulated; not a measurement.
{"formula": "Pd3PtIn4", "space_group": "R3", "property": "plasma frequency and Fermi velocity", "method": {"name": "r²SCAN", "program": "The DFT code and BoltzTraP2 26.3.1", "known_error": "In our tests on 28 metals, its plasma frequencies missed the measured ones by 13% in the median and were mostly too high, most of all in the magnets Fe and FeSn, at 1.7 and 2.6 times the measured."}, "notes": ["BoltzTraP2 interpolated the bands from 672 irreducible k-points. The sums over the Fermi surface are at 300 K, without spin–orbit coupling. The plasma frequency is Drude's, unscreened. All electrons are taken to have one mean free path λ, which isn't calculated. Correlations that make electrons heavier are left out."], "values": {"plasma_frequency_eV": 4.82, "rms_fermi_velocity_1e5_m_per_s": 7.22, "resistivity_times_mean_free_path_1e-16_ohm_m2": 16.0, "lowest_plasma_frequency_eV": 4.71, "highest_plasma_frequency_eV": 5.04, "resistivity_times_mean_free_path_along_best_axis_1e-16_ohm_m2": 14.7, "resistivity_times_mean_free_path_along_worst_axis_1e-16_ohm_m2": 16.8}, "structure": {"cell": {"a": 7.416, "c": 9.015}, "sites": [["Pd", "9b", 0.029, 0.7668, 0], ["Pt", "3a", 0, 0, 0.5303], ["In", "3a", 0, 0, 0.225], ["In", "9b", 0.1053, 0.3945, 0.4337]], "relaxed_in": "r²SCAN", "starting_structure": "a calculated one from the Open Quantum Materials Database"}, "ground_state": {"method": "r²SCAN", "program": "dft", "energy_above_hull_meV_per_atom": 25, "magnetic_order": "none"}, "notes_on_the_results": {"notes": ["The plasma frequency is 4.71 eV in the ab plane and 5.04 along c, with a root mean square of 4.82. On their own k-mesh, these sums have 0.31 states per eV and atom at the Fermi level.", "The resistivity times λ is 16.8 × 10⁻¹⁶ Ω m² in the ab plane and 14.7 along c, with a harmonic mean of 16.0."]}, "run_times": {"this_property": ["r²SCAN single point with band energies (8 atoms, 324 k-points, bands at 86 k-points): 32 s on 4 vCPUs (AMD EPYC).", "r²SCAN single point with band energies, 4 runs (8 atoms, 324 k-points): from 15 s (bands at 250 k-points) to 33 s (bands at 672 k-points) on 16 vCPUs (AMD EPYC), summing to 96 s.", "BoltzTraP2, band interpolation and Boltzmann transport, 3 runs (8 atoms, 4 bands): from 6 s (250 irreducible k-points) to 8 s (672 irreducible k-points) on 4 vCPUs (AMD EPYC), summing to 21 s.", "Together these used 29 vCPU-minutes."]}}